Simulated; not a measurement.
{"formula": "Nb2W3Mo2", "space_group": "C2/m", "property": "optical response and colour of a metal", "method": {"name": "r²SCAN", "program": "dft", "known_error": "In our tests on 21 metals, its reflectance near 633 nm missed the measured one by 4 percentage points in the median, but by 19 to 28 in copper, TiN and AuAl₂, and in an earlier test by 38 in VN."}, "notes": ["The spectrum is that of independent particles, without local fields or spin–orbit coupling. The free electrons' damping isn't calculated, but taken as 0.1 eV. The transitions between bands are smeared by 0.1 eV, and their lifetimes, which would smooth peaks and dips, are left out.", "A reflectance is a flat surface's at normal incidence, and the colour is that of its mirror reflection in daylight. They and ε are means over polarisations. The film is free-standing and has that mean ε, and the sunlight is AM1.5G. The sphere is far smaller than the wavelength, and a value for a range is a mean over photon energy.", "The lowest plasmon is taken as the first energy at which ε₁ rises through zero with an ε₂ under 2, or under 5 if that zero is sharp. The strongest peak of energy loss can lie far higher. Over 8 eV ε₁ often grazes zero, so the plasmon can be many eV wide, and another zero could have counted. Its energy hasn't been tested against measurement."], "caution": "The crystal's structure or ground state is in some doubt; see the notes after the results.", "structure": {"cell": {"a": 10.133, "b": 3.192, "c": 7.144, "beta": 98.11}, "sites": [["Nb", "4i", 0.4299, 0, 0.2864], ["W", "2a", 0, 0, 0], ["W", "4i", 0.2877, 0, 0.8588], ["Mo", "4i", 0.1467, 0, 0.4276]], "relaxed_in": "r²SCAN", "starting_structure": "a calculated one from the Alexandria database"}, "values": {"unscreened_plasma_energy_of_free_electrons_eV": 6.85, "least_unscreened_plasma_energy_over_polarisations_eV": 6.5, "polarisation_of_plasmon_and_onset": "none, as they are those of the mean ε", "lowest_plasmon_eV": 10.62, "interband_onset_eV": null, "reflectance_percent": {"450 nm": 57, "550 nm": 56, "633 nm": 59, "650 nm": 60}, "permittivity_at_633_nm": {"ε1": -2.2, "ε2": 25}, "interband_ε2": {"0.5 eV": 45, "0.75 eV": 33, "1 eV": 37, "1.25 eV": 35, "1.5 eV": 30, "2 eV": 25, "3 eV": 22, "5 eV": 24}, "plasmonic_quality_−ε1/ε2_at_633_nm": 0.09, "colour_CIELAB": {"L*": 80, "a*": 2, "b*": 0, "C*": 2}, "sunlight_absorbed_by_an_opaque_piece_percent": 35, "daylight_through_a_10_nm_film_percent": 18, "width_of_hyperbolic_range_eV": 0.0, "absorption_of_a_small_sphere_in_water_um2_per_um3": {"400 to 700 nm": 11, "700 to 1350 nm": 4.1}, "mean_interband_ε2_from_800_to_2500_nm": 34}, "ground_state": {"method": "r²SCAN", "program": "dft", "energy_above_hull_meV_per_atom": 18, "magnetic_order": "none"}, "notes_on_the_results": {"notes": ["The free electrons' plasma energy is 6.85 eV (7.2 along b, 6.9 at 30° from c and 6.5 at 22° from a). The mean ε₁ first rises through zero at 2.17 eV, but with an ε₂ of 24 that is too damped to count as a plasmon. The lowest zero that is sharp, or has little loss, is the plasmon at 10.62 eV.", "Up to 8 eV, the mean ε₂ of the transitions between bands has a local peak of 24 at 5.0 eV. It is already over 1 at 0.3 eV, the lowest energy that is looked at, so no onset is given. A clear window, in which it stays under 1 just above the plasmon, is looked for only where the plasmon lies under 5 eV.", "The absorption of a small sphere of it in water has no strong, clear peak between 0.5 and 5 eV, but rises to 22 μm² per μm³ by 5 eV. The sphere's plasmon needs ε₁ near −3.5 and a small ε₂.", "From 3.19 eV to 3.54 eV, ε₁ is negative for one polarisation and positive for another, and that is the widest of several such stretches. But to count as hyperbolic it has to be larger in size than ε₂ in both, and no such range is 0.05 eV wide. Within that stretch it comes nearest at 3.42 eV, where ε is −0.58 + 18i perpendicular to the bc plane and 0.63 + 19i along c.", "The remaining notes are on the crystal's structure and ground state.", "Another structure of this formula, one from Alexandria in space group R-3m, lies 16 meV per atom below the crystal."]}, "run_times": {"this_property": ["r²SCAN single point with independent-particle optics (7 atoms, 576 k-points, 288-point k-mesh for the optics, 120 bands, k·p interpolation between the k-points): 3.6 min on 4 vCPUs (Intel Xeon)."]}}